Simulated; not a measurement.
{"material": "amorphous Si₆₈Al₁₈Ca₁₄ oxynitride with 25% N", "nominal_atomic_percent": {"Al": 6.99, "Ca": 5.44, "N": 15.28, "O": 45.85, "Si": 26.42}, "how_its_cells_were_made": "The learned potential PET-MAD-S 1.6 cooled 6 melts of about 99 atoms (starting temperature 3600 to 4400 K) at 79 to 96 K/ps, with its pressure corrected to DFT's, to 45% of their starting temperature, and then to 300 K in a few ps. VASP, in r²SCAN+rVV10 without spin, then relaxed each glass's atoms and volume at 0 K. Springs kept the hot anions from pairing. So fast a quench leaves more disorder than a real glass has, and the composition may really crystallise or unmix.", "cell": "Number 6 of 6. One cell's values scatter about the glass's.", "atoms_in_the_cell": {"Al": 7, "Ca": 5, "N": 15, "O": 45, "Si": 26}, "structure": {"method": "A learned potential's quench, last relaxed in r²SCAN+rVV10 by our DFT code.", "cubic_cell_side_angstrom": 10.749, "positions_angstrom": {"Al": [[4.41, 5.26, 5.16], [8.12, 1.06, 2.98], [9.94, 1.56, 8.31], [5.16, 7.93, 9.12], [3.28, 7.78, 6.55], [6.79, 8.84, 1.21], [1.47, 3.24, 8.19]], "Ca": [[10.67, 6.67, 4.85], [5.12, 4.87, 7.96], [2.68, 9.35, 9.98], [9.74, 10.63, 0.23], [4.24, 8.42, 2.93]], "N": [[6.41, 4.8, 10.2], [10.4, 1.79, 5.0], [6.34, 1.51, 3.06], [1.32, 0.82, 0.81], [10.36, 10.26, 6.21], [2.38, 7.98, 1.32], [8.5, 2.0, 7.2], [2.43, 10.27, 3.06], [0.86, 1.62, 7.55], [4.21, 6.35, 9.79], [5.95, 1.49, 0.13], [9.15, 8.5, 4.25], [7.94, 0.4, 4.85], [9.4, 2.33, 2.54], [1.66, 2.44, 3.05]], "O": [[8.83, 5.02, 1.58], [2.19, 0.52, 5.55], [6.0, 4.55, 5.76], [8.7, 7.81, 1.56], [8.8, 5.1, 5.83], [0.1, 3.57, 0.82], [4.68, 0.17, 4.58], [2.18, 5.29, 0.21], [7.94, 3.01, 4.75], [6.56, 6.89, 8.47], [3.86, 1.47, 1.88], [0.39, 4.25, 4.02], [0.14, 6.53, 1.2], [8.4, 9.01, 6.85], [8.77, 6.49, 10.15], [1.93, 2.82, 9.81], [1.52, 7.49, 6.53], [8.21, 4.84, 8.29], [7.3, 5.42, 3.7], [6.1, 7.5, 0.15], [6.58, 0.34, 8.4], [6.45, 7.83, 2.68], [1.27, 7.85, 3.73], [3.18, 4.14, 4.66], [9.36, 10.68, 8.77], [4.98, 9.66, 9.84], [10.11, 6.52, 7.35], [4.85, 6.45, 4.0], [5.48, 10.06, 1.71], [8.36, 10.21, 2.21], [2.2, 5.42, 2.64], [8.14, 2.94, 0.2], [5.99, 1.67, 6.17], [0.04, 8.69, 8.48], [7.43, 9.86, 10.61], [4.03, 6.22, 6.52], [6.37, 2.85, 8.62], [1.57, 6.83, 9.09], [3.47, 8.85, 5.16], [10.73, 9.35, 2.02], [10.21, 1.85, 9.99], [2.73, 4.58, 8.28], [10.69, 4.08, 7.74], [5.38, 5.55, 1.75], [3.79, 8.44, 8.07]], "Si": [[6.11, 6.3, 3.03], [2.68, 5.68, 9.48], [0.83, 2.26, 0.04], [7.51, 5.87, 9.31], [9.28, 8.92, 2.68], [5.4, 5.99, 0.2], [1.77, 6.35, 1.37], [7.46, 4.53, 5.05], [0.67, 7.32, 7.86], [2.29, 1.06, 2.16], [2.02, 4.08, 3.54], [6.21, 10.72, 9.94], [9.29, 3.46, 1.25], [5.39, 0.96, 1.74], [0.68, 0.86, 6.09], [6.67, 3.02, 10.27], [8.78, 1.84, 5.56], [9.33, 6.41, 0.92], [8.9, 9.67, 5.39], [0.01, 2.65, 3.58], [6.87, 1.68, 7.56], [6.1, 0.96, 4.68], [3.14, 10.35, 4.67], [1.48, 8.85, 2.54], [9.7, 9.61, 7.66], [9.49, 5.02, 7.33]]}}, "density": {"method": "The volume that VASP's r²SCAN+rVV10 gave after the learned potential's quench.", "known_error": "It was 4% from the measured density (root mean square) in 45 oxide glasses and dense films.", "g_per_cm3": 2.74}, "thermal_conductivity": {"method": "Calculated by the harmonic theory of Allen and Feldman, in r²SCAN+rVV10 without spin, by our plane-wave PAW DFT code. That relaxed the cell's atoms again at its volume, to 0.003 eV/Å, and found its force constants by perturbation theory, at 500 eV and Γ. They were interpolated to 4×4×4 wavevectors, with the long-ranged forces of the Born charges. A mode's diffusivity sums its couplings to the others by the heat flux, and we gave that sum's delta function a Gaussian's standard deviation of 1.6 meV, which is four spacings of the lower half of the modes. The modes have Bose–Einstein statistics, and the structure is frozen at every temperature. Anharmonicity, the long free paths of sound waves, any electrons' heat and a film's interfaces are left out.", "known_error": "It usually reads low, and it failed its check on films. For about 55 bulk oxide glasses at room temperature, it gave a median 0.8 of the measured value, and 0.65 to 1.1 for eight in ten. About a quarter of those were measured as diffusivities, which we multiplied by our own heat capacities. For 19 oxide and nitride films the median was 0.8 too, but that range was 0.5 to 1.6, and it predicted the changes between one laboratory's films no better than assuming none. In–Zn and In–Ga–Zn oxides read 0.45 to 0.75, and no oxide of Hf or Zr could be checked. Other temperatures are nearly unchecked, and the cold values can be much lower still, as Si₃N₄'s was at 100 K.", "at_300_k_w_per_m_k": 1.04, "along_x_y_and_z_at_300_k_w_per_m_k": [1.06, 0.969, 1.11], "by_temperature_w_per_m_k": {"100 K": 0.453, "150 K": 0.675, "200 K": 0.837, "250 K": 0.956, "300 K": 1.04, "400 K": 1.17, "500 K": 1.24, "600 K": 1.29}}, "dielectric_response": {"method": "Perturbation theory in r²SCAN+rVV10 by our DFT code, on a shifted 2×2×2 mesh, with the ions' part from the harmonic modes at Γ. One soft mode can dominate that part in a cell.", "known_error": "These weren't themselves checked against measurements. In 356 oxide cells both constants were a median 2% above those of a method in VASP, whose static constant erred by about 25% against measured oxides. That one was 1.6 to 1.8 times too high for five of nine films with much La or Zr, and only 0.4 to 0.6 of the four highest measured constants, those of Nb₂O₅, SrTa₂O₆, LaLuO₃ and a bismuth borate.", "electronic_dielectric_constant": 2.84, "static_dielectric_constant": 6.95, "mean_born_charges_e": {"Al": 2.72, "Ca": 2.39, "N": -2.11, "O": -1.81, "Si": 3.15}}, "run_times": ["r²SCAN+rVV10 relaxation, perturbation theory with a field and Allen–Feldman sums in our DFT code (98 atoms): 430 s on 16 vCPUs (AMD EPYC)."]}